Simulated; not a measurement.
{"formula": "Ga2SnI6", "space_group": "R3", "property": "relaxed structure and formation energy", "method": {"name": "r²SCAN+rVV10", "program": "our DFT code", "known_error": "On layered crystals in our tests, it missed measured formation enthalpies by 0.08 eV per atom and volumes by 1.9% on average. Its competing phases and elements may have used any of our builds. Put on one zero, their energies agreed within 0.13 meV per atom in nine of ten, but about one magnetic run in fifty ended in another state."}, "notes": ["The values with spin–orbit coupling rest on a further run, with no atom moved. All the others leave it out. In our tests on six compounds, our DFT code and VASP differed by 0.01 eV per atom on average in the coupling's effect on the formation energy.", "The hull is built from a list of measured and predicted phases of these elements, in the same method. Most of those were relaxed by a learned potential and then loosely by DFT, which in a few left the potential's cell as it was.", "A label such as Ga1 counts that element's sites, in the structure's order.", "Our list of phases has no other structure of this formula, so none was compared.", "The gap of a halide in r²SCAN+rVV10 is typically 25 to 35% too narrow, by our tests.", "With spin–orbit coupling a gap in r²SCAN+rVV10 is usually too narrow, so it needn't be nearer the real one than the gap without."], "structure": {"cell": {"a": 7.348, "c": 23.027}, "sites": [["Ga", "3a", 0, 0, 0], ["Ga", "3a", 0, 0, 0.1035], ["Sn", "3a", 0, 0, 0.3846], ["I", "9b", 0.0004, 0.333, 0.9604], ["I", "9b", 0.0024, 0.6676, 0.1426]], "relaxed_in": "r²SCAN+rVV10", "before_relaxation": {"source": "a calculated one from the Alexandria database", "space_group": "R3", "cell": {"a": 7.674, "c": 25.202}, "sites": [["Ga", "3a", 0, 0, 0], ["Ga", "3a", 0, 0, 0.0962], ["Sn", "3a", 0, 0, 0.3813], ["I", "9b", 0.0293, 0.3352, 0.9624], ["I", "9b", 0.0312, 0.6949, 0.1338]]}}, "values": {"formation_energy_eV_per_atom": -0.53, "energy_above_hull_meV_per_atom": 0, "cohesive_energy_eV_per_atom": 2.56, "band_gap_eV": 2.18, "gap_is_direct": false, "least_direct_gap_eV": 2.23, "density_g_per_cm3": 4.72, "volume_Å3_per_atom": 39.88, "magnetic_order": "none", "formation_energy_with_spin_orbit_eV_per_atom": -0.516, "band_gap_with_spin_orbit_eV": 1.99, "least_direct_gap_with_spin_orbit_eV": 2.1, "dimensions_of_bonding": 2, "is_polar": true, "nearest_neighbours_Å": {"Ga–Ga": 2.38, "Ga–I": 2.61, "Sn–I": 3.22}, "neighbours": {"Ga1": "1 Ga at 2.38 Å and 3 I at 2.61 Å [GaI₃, with angles of 108°]", "Ga2": "1 Ga at 2.38 Å and 3 I at 2.61 Å [GaI₃, with angles of 109°]", "Sn": "6 I at 3.22 Å [SnI₆ octahedron, angles 82 to 98°]", "I1": "1 Ga at 2.61 Å and 1 Sn at 3.22 Å (Ga–I–Sn 98°)", "I2": "1 Ga at 2.61 Å and 1 Sn at 3.22 Å (Ga–I–Sn 98°)"}, "lowest_mixture_of_other_formulas": [{"formula": "GaI2", "space_group": "C2/m", "share_of_atoms": 0.667, "formation_energy_eV_per_atom": -0.499, "structure_is_by_analogy": true}, {"formula": "SnI2", "space_group": "P3m1", "share_of_atoms": 0.333, "formation_energy_eV_per_atom": -0.523, "structure_is_by_analogy": true}], "energy_above_that_mixture_meV_per_atom": -24}, "notes_on_the_results": {"notes": ["DFT reaches this structure both by itself and after a learned potential has taken the relaxation's first steps. No distortion of lower symmetry was looked for, except any that an order of spins or orbitals brings, so the crystal may be unstable against one.", "Through its 3 I, each Ga shares corners with 3 Sn. Through its 6 I, Sn shares corners with 6 Ga.", "The strongest bonds, judged by their lengths, form layers, and the shortest contact between those is I–I at 4.25 Å.", "The formation energy is relative to α-Ga, grey Sn and solid I₂.", "The GaI₂ in the mixture lies 15 meV per atom below a measured form, which is in space group R3c (COD 1537330).", "The relaxed crystal is itself among the listed phases, one from Alexandria.", "No moments survive from a start with parallel spins.", "The band gap is indirect, from the zone-boundary point k = (0, 0, 1.5) to a point near k = (0.63, −0.35, 1). The least direct gap lies at the zone-boundary point k = (0, 0, 1.5). Here k is in the reciprocal axes of the conventional cell."]}, "run_times": {"relaxation_and_ground_state": ["The learned potential PET-MAD, first guess at the structure, which DFT may not use (9 atoms): 10 s on 4 vCPUs (Intel Xeon).", "Our DFT code, r²SCAN+rVV10 single point, 3 runs (9 atoms, 25 k-points): from 11 s to 12 s (both of those: spin-polarised) on 4 vCPUs, summing to 34 s.", "Our DFT code, r²SCAN+rVV10 relaxation, 3 runs (9 atoms): from 22 s (16 k-points, 6 steps) to 33 s (25 k-points, 2 steps) on 4 vCPUs (Intel Xeon), summing to 79 s.", "Our DFT code, r²SCAN+rVV10 relaxation (9 atoms, 100 k-points, 2 steps): 8 s on 16 vCPUs (AMD EPYC).", "Our DFT code, r²SCAN+rVV10 single point with band energies (9 atoms, 25 k-points, bands at 51 k-points): 7 s on 16 vCPUs (AMD EPYC).", "Our DFT code, r²SCAN+rVV10 single point with band energies, 2 runs (9 atoms, 25 k-points): 34 s (bands at 30 k-points) and 46 s (bands at 40 k-points) on 4 vCPUs (Intel Xeon).", "Our DFT code, r²SCAN+rVV10+SOC single point with band energies, 2 runs (9 atoms, 25 k-points): 9 s (bands at 9 k-points) and 11 s (with a search for the band edges over many further k-points) on 16 vCPUs (AMD EPYC).", "Together these used 23 vCPU-minutes."]}}